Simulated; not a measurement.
{"material": "amorphous SiO₂/largely crystalline HfO₂ with an oxide layer of 75% Al and 25% La", "family": "dipole layers between amorphous silica and largely crystalline hafnia", "design": {"dopant": "Al", "codopant": "La", "share": 25}, "added_cations_1e14_per_cm2": {"Al": 5.44, "La": 1.81}, "method": "Learned potentials made this structure. NEP89 quenched the two films, and PET-MAD relaxed them, and then, with every mass set to 25 u, melted the middle of the stack at 5000 K, held it at 3200 K for 4.5 ps, cooled it to 1400 K in 9 ps and then to 100 K, and relaxed it. r²SCAN at 500 eV (PAW, Γ point, dipole correction) then relaxed it for up to 12 steps, towards 0.12 eV/Å. Atoms tagged 0 stayed where the potentials put them, and those tagged 2 moved as one body. The undoped stacks' and crystalline oxides' values were calculated beforehand in the DFT code, with the same PAW files. A threshold shift is the vacuum step of a blank, which is the same stack with a layer of HfO₂, less this stack's.", "check_against_measurements": "This method missed its check: for six elements, differences between mean shifts were 0.32 V off, where 0.25 was allowed and predicting no change gives 0.44. That supports a large change's direction, and not its size. The other quantities are unchecked. Measured with Al alone, in other stacks: +40 mV for each 10¹⁴/cm² (Suarez-Segovia et al., IEEE Electron Device Letters), and +0.12 V for 0.56 nm of its oxide (Zheng et al., IEEE Transactions on Electron Devices, 2022).", "limits": "There is no silicon channel, gate metal or fixed charge, and the layer was put at the interface by hand. The potentials have no explicit long-range electrostatics. PET-MAD's energies favour large dipoles more than r²SCAN's do, so it probably exaggerates differences between layers. The slab's free faces can set its gap. The melt's height is fixed by an assumed volume for each oxide, which the added thickness mostly repeats.", "note": "This is one small glass. Its step scatters from glass to glass by 0.6 to 1.2 V, depending on the layer, so only the mean of many is a prediction. A state's shares are as the DFT code divides it among the atoms, and another division would give other shares.", "zero_of_the_shifts": "The blank only adds HfO₂ to HfO₂, which should shift nothing, yet its vacuum step lies 0.26 ± 0.05 V from that of the stack with no layer, for an unknown cause. So the zero of these shifts is unsure by about that much, and those from the blank were mostly more negative than the measured ones. This layer's mean shift is negative from the blank and positive from the stack with no layer, so the calculation doesn't show which way it moves a threshold.", "threshold_shift_of_all_cells_V": {"mean": -0.22, "standard_error": 0.081, "cells": 126, "mean_from_the_stack_with_no_layer": 0.052}, "r2SCAN": {"vacuum_step_hafnia_less_silica_eV": 0.156, "slab_gap_eV": 3.412, "highest_filled_state_shares": {"O": 0.96, "Si": 0.0, "Hf": 0.04, "La": 0.0, "Al": 0.0}, "lowest_empty_state_shares": {"O": 0.52, "Si": 0.22, "Hf": 0.0, "La": 0.25, "Al": 0.01}, "threshold_shift_V": -1.817, "largest_force_left_eV_per_angstrom": 0.052, "dopants": {"Al": {"effective_coordination_number": 4.09, "oxygen_bond_angstrom": 1.776, "share_of_its_oxygens_on_Si": 0.32, "share_of_its_oxygens_on_Hf": 0.58}, "La": {"effective_coordination_number": 4.75, "oxygen_bond_angstrom": 2.413, "share_of_its_oxygens_on_Si": 0.6, "share_of_its_oxygens_on_Hf": 0.3}}, "Si_O_Si_bridges": 42, "oxygens_on_one_Si": 12, "O_O_bonds": 0}, "structure_from_the_learned_potentials": {"cell_angstrom": [10.5, 10.5, 29.0], "elements": "O O O O O O Si O O O O Si O Si O O O O O O Si Si O O O Si O O Si Si O O Si O O O Si Si O O O Si O Si O Si O O O O O Si Si Si O O Si Si O Si O Si O Si O O O Si O O O Si O Hf Hf O O Hf O Hf Hf O O Hf O O Hf O O O O O Hf Hf Hf O O O O O O Hf O Hf O O O Hf O Hf O Hf Hf Hf O O Hf O O O O O O Hf O O O O O O O O Hf O O O Hf Hf O O Hf Hf O O O O O O O O O La Al O Al Al O O Al Al La O O Al", "tags": "01110010100100101010101110010100001011001011010001100111001001001101110112221122112222222111111122212222122211122111112121111222112112212122211111111111111111111111", "positions_angstrom": [[5.513, 0.102, 5.629], [9.505, 0.789, 9.929], [0.056, 5.36, 11.64], [6.402, 6.587, 10.015], [1.048, 9.253, 6.392], [4.401, 6.578, 8.517], [4.384, 3.501, 9.781], [0.268, 1.223, 5.588], [8.042, 0.236, 12.079], [9.171, 1.807, 7.574], [7.974, 6.078, 5.46], [4.534, 1.806, 12.374], [6.774, 4.021, 6.438], [9.333, 6.546, 8.201], [4.144, 7.911, 13.629], [2.059, 8.61, 8.706], [6.484, 8.798, 11.097], [5.366, 3.629, 8.52], [9.343, 6.672, 9.813], [2.837, 3.448, 9.079], [5.713, 8.012, 9.902], [8.251, 4.642, 6.238], [4.989, 4.641, 10.816], [7.848, 5.072, 11.391], [5.274, 0.311, 12.264], [6.03, 10.327, 8.643], [4.247, 4.987, 6.475], [6.477, 0.534, 9.994], [10.263, 1.562, 8.726], [3.112, 7.353, 9.408], [8.074, 7.434, 7.647], [4.642, 2.486, 6.221], [9.298, 1.867, 5.954], [9.106, 3.44, 5.516], [0.023, 9.838, 11.777], [2.879, 0.58, 6.128], [6.618, 10.371, 11.458], [1.673, 5.338, 11.497], [4.71, 0.629, 8.102], [7.489, 8.835, 5.533], [4.363, 2.296, 15.699], [4.408, 0.924, 6.512], [2.212, 6.292, 10.246], [5.736, 2.403, 14.888], [7.22, 0.104, 7.589], [6.268, 5.541, 11.255], [5.75, 8.758, 8.406], [9.016, 5.047, 7.628], [2.831, 7.26, 6.572], [2.544, 6.511, 15.494], [10.127, 1.866, 12.405], [1.318, 0.357, 6.508], [1.547, 7.996, 7.299], [1.731, 2.745, 10.057], [2.374, 5.597, 12.898], [1.904, 3.727, 11.366], [7.268, 7.373, 6.213], [4.265, 6.544, 6.895], [3.071, 1.434, 12.953], [5.257, 3.793, 6.907], [1.049, 0.831, 8.045], [5.57, 7.19, 13.917], [5.643, 7.14, 6.253], [7.098, 10.354, 5.978], [4.455, 2.236, 10.798], [4.101, 8.194, 10.4], [0.276, 7.023, 7.581], [9.557, 0.656, 11.552], [5.932, 6.23, 12.656], [0.308, 2.977, 9.325], [8.124, 0.929, 5.316], [9.142, 6.068, 11.307], [1.17, 2.037, 18.12], [0.428, 1.919, 23.254], [0.429, 7.174, 23.252], [5.681, 3.072, 23.675], [9.683, 8.736, 14.388], [9.426, 6.588, 17.164], [9.183, 8.323, 23.676], [9.18, 9.759, 22.148], [1.307, 8.481, 18.406], [9.169, 10.111, 20.051], [2.174, 8.321, 23.678], [7.428, 7.175, 23.257], [7.428, 0.67, 21.667], [3.928, 0.669, 21.665], [2.179, 4.508, 22.155], [5.679, 8.323, 23.684], [9.179, 5.881, 23.625], [5.633, 4.871, 19.948], [8.047, 4.951, 17.482], [9.993, 7.22, 18.964], [6.98, 9.861, 15.825], [3.877, 5.879, 19.561], [0.311, 0.732, 19.518], [0.558, 5.303, 17.514], [7.432, 3.396, 21.86], [3.929, 5.921, 21.67], [0.432, 5.912, 21.672], [9.141, 1.666, 18.543], [0.43, 3.386, 21.863], [3.928, 7.172, 23.256], [5.676, 0.632, 23.622], [2.178, 9.756, 22.147], [6.74, 3.525, 15.396], [0.429, 8.636, 21.854], [2.182, 5.879, 23.626], [5.68, 4.512, 22.151], [4.852, 7.403, 18.624], [4.797, 9.635, 18.285], [8.34, 8.186, 16.376], [5.678, 9.76, 22.152], [9.183, 4.51, 22.154], [7.411, 4.238, 19.295], [5.801, 9.947, 20.009], [9.285, 4.526, 20.014], [2.716, 1.846, 16.71], [2.98, 8.63, 17.399], [2.177, 3.068, 23.683], [9.573, 3.208, 15.591], [3.929, 3.394, 21.866], [3.499, 5.386, 17.597], [2.256, 4.539, 20.025], [4.227, 7.128, 16.657], [3.75, 0.716, 17.954], [9.178, 0.629, 23.62], [3.93, 8.643, 21.867], [0.428, 0.662, 21.668], [6.776, 2.46, 19.254], [8.908, 0.232, 15.901], [7.428, 5.922, 21.672], [0.155, 10.094, 17.674], [7.454, 0.63, 19.495], [9.179, 3.071, 23.68], [5.677, 5.881, 23.625], [6.706, 10.456, 17.71], [7.429, 1.926, 23.25], [0.566, 5.545, 19.613], [7.428, 8.643, 21.866], [2.178, 0.627, 23.619], [3.928, 1.922, 23.251], [10.054, 1.674, 16.741], [1.756, 9.857, 19.836], [1.226, 1.15, 15.523], [9.074, 7.246, 12.472], [0.402, 7.843, 16.56], [5.454, 6.338, 15.274], [1.889, 1.223, 10.484], [5.299, 8.88, 16.381], [6.858, 8.225, 14.126], [2.088, 7.001, 19.535], [1.092, 2.858, 13.81], [10.361, 8.488, 12.838], [2.042, 3.634, 15.82], [2.059, 5.159, 16.569], [2.614, 7.053, 13.828], [5.383, 2.792, 13.298], [6.387, 0.914, 14.841], [8.438, 7.451, 14.415], [8.198, 4.299, 15.759], [2.544, 10.02, 11.711], [1.549, 8.151, 12.974], [8.784, 5.879, 15.121], [9.894, 9.258, 16.149]]}, "structure_after_r2SCAN": {"cell_angstrom": [10.5, 10.5, 29.0], "elements": "O O O O O O Si O O O O Si O Si O O O O O O Si Si O O O Si O O Si Si O O Si O O O Si Si O O O Si O Si O Si O O O O O Si Si Si O O Si Si O Si O Si O Si O O O Si O O O Si O Hf Hf O O Hf O Hf Hf O O Hf O O Hf O O O O O Hf Hf Hf O O O O O O Hf O Hf O O O Hf O Hf O Hf Hf Hf O O Hf O O O O O O Hf O O O O O O O O Hf O O O Hf Hf O O Hf Hf O O O O O O O O O La Al O Al Al O O Al Al La O O Al", "tags": "01110010100100101010101110010100001011001011010001100111001001001101110112221122112222222111111122212222122211122111112121111222112112212122211111111111111111111111", "positions_angstrom": [[5.513, 0.102, 5.629], [9.491, 0.802, 9.918], [0.043, 5.375, 11.649], [6.409, 6.609, 10.011], [1.048, 9.253, 6.392], [4.401, 6.578, 8.517], [4.38, 3.522, 9.784], [0.268, 1.223, 5.588], [8.048, 0.274, 12.072], [9.171, 1.807, 7.574], [7.974, 6.078, 5.46], [4.544, 1.861, 12.38], [6.774, 4.021, 6.438], [9.333, 6.546, 8.201], [4.101, 8.004, 13.512], [2.059, 8.61, 8.706], [6.467, 8.826, 11.109], [5.366, 3.629, 8.52], [9.345, 6.666, 9.805], [2.837, 3.448, 9.079], [5.711, 8.029, 9.916], [8.251, 4.642, 6.238], [4.978, 4.681, 10.803], [7.836, 5.091, 11.405], [5.298, 0.372, 12.284], [6.03, 10.327, 8.643], [4.247, 4.987, 6.475], [6.469, 0.54, 9.989], [10.263, 1.562, 8.726], [3.11, 7.357, 9.405], [8.074, 7.434, 7.647], [4.642, 2.486, 6.221], [9.298, 1.867, 5.954], [9.106, 3.44, 5.516], [0.025, 9.874, 11.763], [2.879, 0.58, 6.128], [6.622, 10.401, 11.465], [1.66, 5.358, 11.491], [4.71, 0.629, 8.102], [7.489, 8.835, 5.533], [4.286, 2.589, 15.675], [4.408, 0.924, 6.512], [2.2, 6.299, 10.232], [5.669, 2.608, 14.878], [7.22, 0.104, 7.589], [6.26, 5.571, 11.264], [5.75, 8.758, 8.406], [9.016, 5.047, 7.628], [2.831, 7.26, 6.572], [2.481, 6.677, 15.469], [10.14, 1.91, 12.37], [1.318, 0.357, 6.508], [1.547, 7.996, 7.299], [1.736, 2.743, 10.065], [2.359, 5.619, 12.894], [1.896, 3.751, 11.354], [7.268, 7.373, 6.213], [4.265, 6.544, 6.895], [3.084, 1.485, 12.963], [5.257, 3.793, 6.907], [1.049, 0.831, 8.045], [5.531, 7.307, 13.866], [5.643, 7.14, 6.253], [7.098, 10.354, 5.978], [4.473, 2.263, 10.796], [4.096, 8.197, 10.395], [0.276, 7.023, 7.581], [9.565, 0.686, 11.545], [5.905, 6.296, 12.643], [0.315, 2.972, 9.319], [8.124, 0.929, 5.316], [9.128, 6.092, 11.314], [1.117, 2.21, 18.11], [0.352, 2.153, 23.251], [0.352, 7.408, 23.25], [5.605, 3.306, 23.673], [9.656, 8.849, 14.347], [9.349, 6.765, 17.189], [9.106, 8.557, 23.674], [9.103, 9.993, 22.146], [1.243, 8.683, 18.383], [9.104, 10.328, 20.044], [2.097, 8.555, 23.676], [7.352, 7.409, 23.255], [7.352, 0.903, 21.665], [3.851, 0.903, 21.663], [2.102, 4.742, 22.153], [5.603, 8.557, 23.682], [9.103, 6.115, 23.623], [5.55, 5.075, 19.935], [7.982, 5.12, 17.488], [9.912, 7.429, 18.961], [6.914, 10.038, 15.824], [3.797, 6.082, 19.564], [0.242, 0.939, 19.528], [0.479, 5.502, 17.515], [7.356, 3.63, 21.858], [3.852, 6.155, 21.668], [0.355, 6.146, 21.67], [9.078, 1.858, 18.517], [0.354, 3.62, 21.861], [3.852, 7.406, 23.254], [5.599, 0.865, 23.62], [2.101, 9.99, 22.144], [6.702, 3.717, 15.345], [0.352, 8.87, 21.851], [2.105, 6.113, 23.624], [5.604, 4.746, 22.149], [4.786, 7.594, 18.606], [4.756, 9.805, 18.266], [8.272, 8.353, 16.324], [5.602, 9.994, 22.15], [9.106, 4.744, 22.152], [7.337, 4.441, 19.324], [5.724, 10.164, 19.995], [9.215, 4.747, 20.012], [2.668, 2.063, 16.725], [2.917, 8.815, 17.372], [2.1, 3.302, 23.681], [9.519, 3.356, 15.588], [3.853, 3.628, 21.864], [3.404, 5.576, 17.598], [2.176, 4.756, 20.024], [4.152, 7.308, 16.644], [3.729, 0.888, 17.886], [9.101, 0.863, 23.618], [3.853, 8.877, 21.865], [0.352, 0.896, 21.666], [6.731, 2.659, 19.245], [8.861, 0.388, 15.832], [7.351, 6.156, 21.67], [0.068, 10.279, 17.639], [7.383, 0.822, 19.495], [9.103, 3.305, 23.678], [5.6, 6.115, 23.622], [6.672, 10.608, 17.704], [7.353, 2.159, 23.247], [0.492, 5.764, 19.627], [7.351, 8.877, 21.864], [2.101, 0.86, 23.617], [3.851, 2.155, 23.249], [9.995, 1.814, 16.738], [1.68, 10.068, 19.806], [1.22, 1.316, 15.525], [9.05, 7.298, 12.429], [0.33, 8.009, 16.554], [5.37, 6.504, 15.245], [1.91, 1.224, 10.482], [5.249, 9.035, 16.352], [6.804, 8.353, 14.063], [2.014, 7.216, 19.526], [1.052, 2.981, 13.813], [10.324, 8.519, 12.808], [1.941, 3.832, 15.805], [1.972, 5.352, 16.567], [2.6, 7.102, 13.784], [5.359, 2.909, 13.261], [6.272, 1.098, 14.888], [8.373, 7.614, 14.469], [8.158, 4.463, 15.77], [2.566, 10.047, 11.795], [1.507, 8.154, 12.917], [8.734, 6.033, 15.124], [9.842, 9.419, 16.108]]}, "run_times": ["melt and quench of 2 cells with the learned potential PET-MAD, 64 runs (164 atoms): 3,128 to 5,920 s each on 4 vCPUs (AMD EPYC).", "r²SCAN relaxation, 128 runs (164 atoms): 128 to 1,549 s each on 16 vCPUs (AMD EPYC, Intel Xeon).", "HSE06 single point, 4 runs (164 atoms): 584 to 747 s each on 16 vCPUs (Intel Xeon)."]}